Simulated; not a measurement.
{"formula": "YCoRuGa2", "space_group": "I-4m2", "property": "magnetic moments under pressure", "method": {"name": "r²SCAN, from cells of slightly less and more volume with the shape and atoms relaxed, at 0 K", "program": "dft", "known_error": "In our tests of r²SCAN on three strongly magnetic metals, the net moment's fall with pressure was within 12% of the measured one in two of them, but three times too small in YFe₂, and in 29 crystals whose d ln m/d ln V was 1 or more, another meta-GGA found no magnetic order in half, and typically differed by a factor of two in the rest."}, "notes": ["The remaining notes are on the crystal's structure and ground state.", "r²SCAN puts the magnetic metals Cr, Fe and Co too low in energy beside many of their compounds, so one that has been made can seem unstable, most of all where that element is among its competing phases."], "caution": "Some of these results are doubtful; see the notes after them.", "values": {"log_moment_slope_with_log_volume": 10.0, "hydrostatic_bulk_modulus_GPa": 113}, "structure": {"cell": {"a": 4.218, "c": 9.573}, "sites": [["Y", "2a", 0, 0, 0], ["Co", "2c", 0, 0.5, 0.25], ["Ru", "2d", 0, 0.5, 0.75], ["Ga", "4e", 0, 0, 0.3669]], "relaxed_in": "r²SCAN", "starting_structure": "a calculated one from the Alexandria database"}, "ground_state": {"method": "r²SCAN", "program": "dft", "energy_above_hull_meV_per_atom": 119, "magnetic_order": "ferrimagnetic"}, "notes_on_the_results": {"notes": ["With 2% less and more volume (steps of 0.02 in ln V), and the shape and atoms relaxed, in the same magnetic order, the pressure changes by +2.36 and −2.15 GPa, which is a bulk modulus of 113 GPa. Each 1% of volume changes a by 0.31% and c by 0.39%.", "The integral of the spin density's size, which is 0.27 μB per atom, changes by −22.48% when squeezed and by +17.53% when stretched, so d ln m/d ln V is 10.00. The net moment changes by −0.016 and +0.011 μB per formula unit.", "Its elastic constants didn't settle whether the structure is mechanically stable, and these results are for it with its symmetry kept.", "The remaining notes are on the crystal's structure and ground state.", "DFT often gives a metal weak moments that the real one lacks, so this one's may not be real."]}, "run_times": {"this_property": ["r²SCAN relaxation in a fixed cell, 9 runs (5 atoms, 1,152 k-points, spin-polarised): from 15 s (3 steps) to 42 s (2 steps) on 16 vCPUs, summing to 3.9 min."]}}